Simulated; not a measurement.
{"formula": "C12H15ClN2O5", "space_group": "P-1", "property": "band gap", "method": {"name": "HSE06, without phonons or spin–orbit coupling, but for the values that name the coupling", "program": "dft", "known_error": "In our tests on crystals of molecules or rare-gas atoms, HSE06's gap was 2 to 4.6 eV narrower than our G₀W₀'s and 3.8 narrower than one measured band gap, though 0.3 above one edge of absorption."}, "notes": ["Coordinates of k are in the reciprocal axes of the conventional cell."], "values": {"band_gap_eV": 4.34, "gap_type": "direct", "valence_top_at": "zone-boundary point k = (0, 0, 0.5)", "conduction_bottom_at": "zone-boundary point k = (0, 0, 0.5)", "least_direct_gap_eV": 4.34, "band_gap_with_spin_orbit_eV": 4.34}, "structure": {"cell": {"a": 7.953, "b": 8.529, "c": 9.847, "alpha": 89.58, "beta": 81.57, "gamma": 100.43}, "sites": [["C", "2i", 0.0236, 0.1508, 0.2949], ["C", "2i", 0.0599, 0.5889, 0.6918], ["C", "2i", 0.0289, 0.4476, 0.1748], ["C", "2i", 0.0581, 0.7391, 0.6329], ["C", "2i", 0.1058, 0.1858, 0.1599], ["C", "2i", 0.1089, 0.3365, 0.102], ["C", "2i", 0.1874, 0.0639, 0.0811], ["C", "2i", 0.3695, 0.7041, 0.8886], ["C", "2i", 0.4465, 0.2376, 0.3716], ["C", "2i", 0.4591, 0.3889, 0.306], ["C", "2i", 0.4454, 0.586, 0.8284], ["C", "2i", 0.5241, 0.1241, 0.3047], ["H", "2i", 0.0224, 0.0366, 0.3437], ["H", "2i", 0.022, 0.1669, 0.777], ["H", "2i", 0.0309, 0.5642, 0.1294], ["H", "2i", 0.1422, 0.3869, 0.6777], ["H", "2i", 0.2018, 0.1993, 0.8205], ["H", "2i", 0.1737, 0.3657, -0.002], ["H", "2i", 0.2956, 0.6916, 0.9905], ["H", "2i", 0.31, 0.4878, 0.4579], ["H", "2i", 0.3742, 0.2116, 0.4739], ["H", "2i", 0.3355, 0.8346, 0.1722], ["H", "2i", 0.3311, 0.9363, 0.8741], ["H", "2i", 0.3929, 0.6079, 0.3106], ["H", "2i", 0.4342, 0.473, 0.8828], ["H", "2i", 0.516, 0.0056, 0.3479], ["H", "2i", 0.4742, 0.1869, 0.8736], ["O", "2i", 0.1414, 0.2228, 0.7453], ["O", "2i", 0.1461, 0.488, 0.6215], ["O", "2i", 0.1723, 0.9264, 0.1352], ["O", "2i", 0.2685, 0.102, 0.9607], ["O", "2i", 0.4251, 0.7785, 0.1959], ["N", "2i", 0.3869, 0.5044, 0.3655], ["N", "2i", 0.3855, 0.847, 0.8233], ["Cl", "2i", 0.1668, 0.7894, 0.4681]], "relaxed_in": "r²SCAN+rVV10", "starting_structure": "a measured one from the Crystallography Open Database"}, "ground_state": {"method": "r²SCAN+rVV10", "program": "dft", "energy_above_hull_meV_per_atom": 182, "band_gap_eV": 3.54, "magnetic_order": "none"}, "notes_on_the_results": {"notes": ["Spin–orbit coupling doesn't change the gap in r²SCAN on this structure, and so is taken not to change HSE06's.", "The remaining notes are on the crystal's structure and ground state.", "Its volume ends 10% smaller and its cell's b ends 7% shorter than in the measured structure from which it began. The calculation leaves out thermal and zero-point expansion."]}, "run_times": {"this_property": ["HSE06 single point with band energies (70 atoms, 12 k-points, bands at 6 k-points): 54 s on 32 vCPUs (Intel Xeon).", "r²SCAN single point, 2 runs (70 atoms): 11 s (18 k-points) and 38 s (72 k-points) on 16 vCPUs (Intel Xeon).", "r²SCAN single point with band energies, 2 runs (70 atoms, 18 k-points): 25 s (bands at 38 k-points) and 58 s (bands at 96 k-points) on 16 vCPUs (Intel Xeon).", "r²SCAN+SOC single point with band energies (70 atoms, 18 k-points, with a search for the band edges over many further k-points): 18 s on 16 vCPUs (AMD EPYC).", "Together these used 69 vCPU-minutes.", "Of these, the runs added for a study of the band edges with spin–orbit coupling (methods run: r²SCAN, r²SCAN+SOC) used 40 vCPU-minutes.", "A calculation may also rest on runs that weren't added for it."]}}